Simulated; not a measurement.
{"formula": "Ti5Ge3", "space_group": "P6_3/mcm", "property": "thermal expansion", "method": {"name": "the quasi-harmonic approximation to first order (Grüneisen's relation), by finite displacements in r²SCAN", "program": "The DFT code for the forces and stresses, with our own scripts for the phonons and their sums", "known_error": "In our test of r²SCAN on 24 metals, mostly elements, the mean coefficient near 300 K was typically 10% from the measured one, and nine in ten were within 27%, while along an axis r²SCAN and PBEsol differed by up to 7 × 10⁻⁶/K in seven metals, and by 17 in a layered one."}, "notes": ["The phonons are frozen waves at one special wavevector, in a supercell of 64 atoms, with the crystal pulled and pushed by up to 0.8%.", "The modes and the stiffness are kept as at 0 K, so above 300 K a real crystal's coefficient usually rises further than these do.", "The full quasi-harmonic approximation, which lets the crystal soften as it swells and here, as a simplification, takes each frequency as a straight line in the strain, is no surer than the first order.", "In our test, a finer set of wavevectors typically moved the Grüneisen parameter of a group of modes by under 0.1, but by up to 0.4, and its mean frequency by up to 6%.", "The listed modes are at the volume of 0 K, and their Grüneisen parameters are for pressure from all sides. A single mode's is less sure than a group's, above all at a low frequency.", "In a metal the axes are much less sure than their mean.", "Left out are defects, melting and other changes of phase, and any anharmonicity beyond the modes' shift with strain.", "A mean coefficient is over the directions, and at one temperature unless a range is named. The bulk moduli are Reuss's bound. Those at 0 and 300 K are the static lattice's at those temperatures' volumes, so they have only the softening that comes from swelling. The modes are grouped by frequency, and their Grüneisen parameters are weighted by heat capacity. Those, the thermal pressures and any compliances are at the volume of 0 K with zero-point motion, and the mean coefficient is the thermal pressure over three times the modulus there.", "Wavevectors q are in the reciprocal axes of the conventional cell."], "caution": "Some of these results are doubtful; see the notes after them.", "structure": {"cell": {"a": 7.55, "c": 5.194}, "sites": [["Ti", "4d", "1/3", "2/3", 0], ["Ti", "6g", 0.251, 0, 0.25], ["Ge", "6g", 0.6109, 0, 0.25]], "relaxed_in": "r²SCAN", "starting_structure": "a measured one from the Crystallography Open Database"}, "values": {"mean_linear_expansion_at_300_K_1e-6_per_K": 8.6, "expansion_by_axis_at_300_K_1e-6_per_K": {"a": 5.7, "b": 5.7, "c": 14.5}, "thermal_pressure_by_axis_at_300_K_MPa_per_K": {"a": 2.9, "b": 2.9, "c": 4.4}, "compliances_at_0_K_per_TPa": {"S11 + S12": 2.75, "S13": -0.52, "S33": 3.95}, "mean_linear_expansion_by_temperature_1e-6_per_K": {"100 K": 4.6, "200 K": 7.7, "300 K": 8.6, "400 K": 9.0, "500 K": 9.3, "700 K": 9.5, "1000 K": 9.7, "1300 K": null}, "mean_linear_expansion_from_300_to_1000_K_1e-6_per_K": 9.4, "fully_quasi_harmonic_expansion_at_300_K_1e-6_per_K": 9.0, "electrons_part_of_expansion_1e-6_per_K": 0.1, "mean_gruneisen_parameter_at_300_K": 1.48, "mean_frequency_by_third_of_the_modes_cm-1": {"lowest": 134, "middle": 208, "highest": 299}, "gruneisen_parameter_by_third_of_the_modes": {"lowest": 1.3, "middle": 1.6, "highest": 1.6}, "part_of_mean_expansion_by_third_of_the_modes_1e-6_per_K": {"lowest": 2.6, "middle": 3.0, "highest": 2.8}, "thermal_pressure_at_300_K_MPa_per_K": 3.5, "zero_point_swelling_percent_of_volume": 0.44, "volume_at_300_K_Å3_per_atom": 16.17, "density_at_300_K_g_per_cm3": 5.87, "static_bulk_modulus_GPa": 138, "bulk_modulus_at_0_K_GPa": 136, "bulk_modulus_at_300_K_GPa": 134, "heat_capacity_at_constant_pressure_at_300_K_J_per_K_mol_atoms": 23.4, "specific_heat_at_300_K_J_per_g_K": 0.409, "electrons_part_of_heat_capacity_J_per_K_mol_atoms": 0.4, "calculated_wavevectors": [{"at": "q = (0, 0, 1/4)", "modes_as_cm-1_and_gruneisen_parameter": [[60, 1.3], [60, 1.3], [101, 1.7], [116, 0.9], [116, 0.9], [130, 1.1], [130, 1.1], [141, 1.9], [142, 1.5], [142, 1.5], [148, 1.5], [156, 1.7], [170, 1.18], [175, 1.11], [175, 1.11], [175, 1.16], [175, 1.16], [176, 1.22], [188, 1.62], [193, 1.93], [193, 1.93], [202, 1.63], [202, 1.63], [203, 1.35], [203, 1.35], [208, 1.5], [208, 1.5], [210, 2.06], [238, 1.55], [241, 1.49], [242, 1.5], [251, 1.54], [263, 1.59], [263, 1.59], [279, 1.64], [279, 1.64], [290, 1.65], [290, 1.65], [297, 1.72], [297, 1.72], [303, 1.42], [303, 1.54], [303, 1.54], [314, 1.53], [314, 1.53], [314, 1.56], [334, 1.63], [346, 1.73]]}]}, "measured": ["Measured: volume 16.06 Å³/atom (diffraction)."], "ground_state": {"method": "r²SCAN", "program": "dft", "energy_above_hull_meV_per_atom": 0, "magnetic_order": "none"}, "notes_on_the_results": {"notes": ["The wavevectors were chosen by the learned potentials PET-OMAD and PET-MAD, which give 9.8 and 9.2 × 10⁻⁶/K for the mean coefficient, on structures that the potentials relaxed and DFT didn't. In our tests such a set typically missed a denser one's mean coefficient by 1%, and one time in ten by 4%, and an axis by three times as much.", "By 1300 K its length along an axis has changed by over 1.7%, beyond which this first-order theory isn't trusted. At face value, and if the crystal stays solid, its mean coefficient is 9.9 × 10⁻⁶/K at 1300 K, which isn't counted as a result.", "No mode at these wavevectors has a negative Grüneisen parameter.", "In DFT the crystal has no imaginary mode at the wavevectors that were calculated for these numbers, near the volume that zero-point motion gives it. The electrons are smeared by 0.25 eV, which can hide an instability that comes from states near the Fermi level. The crystal is stable throughout the zone in the learned potentials PET-OMAD, PET-MAD and PET-OMat, on structures that the potentials relaxed and DFT didn't.", "A separate calculation of its harmonic spectrum, by frozen waves, found no imaginary mode at its own wavevectors."]}, "run_times": {"this_property": ["The learned potential PET-OMAD, relaxation, and quasi-harmonic phonons in supercells (16-atom unit cell): 2.6 min on 4 vCPUs (AMD EPYC).", "The learned potential PET-MAD, relaxation, and quasi-harmonic phonons in supercells (16-atom unit cell): 2.1 min on 4 vCPUs (Intel Xeon).", "The learned potential PET-OMat, relaxation, and quasi-harmonic phonons in supercells (16-atom unit cell): 2.5 min on 4 vCPUs (AMD EPYC).", "r²SCAN single point, 14 runs (16 atoms, 175 k-points): 22 to 38 s each on 4 vCPUs (AMD EPYC), summing to 7.3 min.", "r²SCAN single point, 12 runs (64 atoms, 40 k-points): 2.4 to 3.2 min each on 16 vCPUs (AMD EPYC), summing to 34 min.", "Together these used 10 vCPU-hours."]}}